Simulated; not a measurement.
{"formula": "Na2BaU2O7", "space_group": "I4/mmm", "property": "magnetic ground state among collinear orders", "method": {"name": "r²SCAN+U (U = 1 eV on uranium)", "program": "dft", "known_error": "On oxides and halides of Ce and uranium we have tested it on only two measured magnets, which are too few to give its error."}, "notes": ["The moments are spins alone, and a site's is that within a sphere whose radius is about 0.4 of its atom's shortest bond.", "A label such as O2 counts that element's sites, in the structure's order.", "The values with spin–orbit coupling rest on a further run, with no atom moved and the spins started along c. All the others leave it out. A small change in an actinide's spin doesn't show that the coupling matters little.", "The moments on uranium are the spins alone, without the orbital moment, which opposes the spin and is usually as large or larger. The real moments on uranium, and their order, may be quite different, or they may vanish.", "In our tests on UO₂, CeO₂ and CeF₃, the gap in r²SCAN+U was about 1 to 3 eV too narrow (against the measured gaps in Chen and Kaltsoyannis, J. Phys. Chem. C 126, 11426, 2022; Lukens et al., Chemical Science, 2023; and Itoh et al., Journal of Luminescence, 2009).", "With spin–orbit coupling a gap in r²SCAN+U is usually too narrow, so it needn't be nearer the real one than the gap without."], "caution": "Some of these results are doubtful; see the notes after them.", "structure": {"cell": {"a": 4.37, "c": 20.006}, "sites": [["Na", "4d", 0, 0.5, 0.25], ["Ba", "2a", 0, 0, 0], ["U", "4e", 0, 0, 0.3907], ["O", "2b", 0, 0, 0.5], ["O", "4e", 0, 0, 0.29], ["O", "8g", 0, 0.5, 0.0987]], "relaxed_in": "r²SCAN+U (U = 1 eV on uranium)", "starting_structure": "a calculated one from the Alexandria database"}, "values": {"magnetic_order": "antiferromagnetic", "kind_of_order_is_decided_in_this_method": true, "net_moment_μB_per_formula_unit": 0.0, "site_moments_μB": {"U": [0.87, -0.87], "O2": [0.04, -0.04]}, "with_spin_orbit": {"sizes_of_spin_moments_μB": {"U": 0.81}}, "without_it_on_the_same_k_points": {"sizes_of_spin_moments_μB": {"U": 0.87}}, "list_of_orders": [{"order": "the ground state's order (spins opposed in all of the U–U pairs at 4.37 Å and half at 6.42 Å)", "energy_meV_per_magnetic_atom": -9.3}, {"order": "spins opposed in 3/5 of the U–U pairs at 4.37 Å and half at 6.42 Å", "energy_meV_per_magnetic_atom": -6.4}, {"order": "spins opposed in 4/5 of the U–U pairs at 4.37 Å and half at 6.42 Å", "energy_meV_per_magnetic_atom": -5.7}, {"order": "spins opposed in 1/5 of the U–U pairs at 4.37 Å and none at 6.42 Å", "energy_meV_per_magnetic_atom": -3.8}, {"order": "parallel spins", "energy_meV_per_magnetic_atom": 0}]}, "ground_state": {"method": "r²SCAN+U", "program": "dft", "energy_above_hull_meV_per_atom": 4}, "notes_on_the_results": {"notes": ["By their coarse meshes of k-points, the list's energies can be several meV off.", "Spins are opposed in all of the U–U pairs at 4.37 Å and in none at 6.18 Å. The pairs that O bridges at over 140° are U–O–U at 4.37 Å (169 to 180°), all opposed.", "This is the lowest state found from nine collinear starts. The list's distances and energies, per U, are from rougher runs with fewer k-points, on the structure relaxed from parallel spins. With the full k-points, and relaxed only where that promised a gain, this state lies 9.2 meV per U below parallel spins. Relaxing this order promised next to no gain, so its structure is the one to which the parallel start relaxed. The list leaves out further states, from −3.5 up.", "The electrons with a U may settle in several states, and this is the lowest that a search found in this cell."]}}